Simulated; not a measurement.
{"formula": "La2Zn15Al2", "space_group": "R-3m", "property": "electric field gradients and quadrupole couplings", "method": {"name": "r²SCAN", "program": "dft", "known_error": "In our tests on 74 crystals, 83 quadrupole couplings of various elements lay typically 10% from the measured ones, and within 25% four times in five, though small ones can be far off."}, "notes": ["The gradients are for atoms at rest. Vzz is the tensor's principal value of largest size. A coupling is the size of eQVzz/h, for the isotope's tabulated quadrupole moment Q (Stone, IAEA, INDC(NDS)-0833, 2021). A site's number counts its element's sites in the structure's order."], "caution": "Some of these results are doubtful; see the notes after them.", "structure": {"cell": {"a": 9.048, "c": 13.188}, "sites": [["La", "6c", 0, 0, 0.3371], ["Zn", "9d", 0.5, 0, 0.5], ["Zn", "18f", 0.2919, 0, 0], ["Zn", "18h", 0.1633, 0.8367, 0.4885], ["Al", "6c", 0, 0, 0.0988]], "relaxed_in": "r²SCAN", "starting_structure": "a calculated one from the Alexandria database"}, "values": {"sites": {"La": {"Vzz_1e21_V_per_m2": null}, "Zn1": {"Vzz_1e21_V_per_m2": -1.57, "asymmetry": 0.09, "isotope": "67Zn", "quadrupole_coupling_size_MHz": 4.63, "highest_NQR_line_MHz": 1.39}, "Zn2": {"Vzz_1e21_V_per_m2": -3.11, "asymmetry": 0.81, "isotope": "67Zn", "quadrupole_coupling_size_MHz": 9.18, "highest_NQR_line_MHz": 2.51}, "Zn3": {"Vzz_1e21_V_per_m2": 1.21, "asymmetry": 0.57, "isotope": "67Zn", "quadrupole_coupling_size_MHz": 3.56, "highest_NQR_line_MHz": 1.01}, "Al": {"Vzz_1e21_V_per_m2": -1.93, "asymmetry": 0.0, "Vzz_axis": "along c (towards a neighbouring Al)", "isotope": "27Al", "quadrupole_coupling_size_MHz": 6.84, "highest_NQR_line_MHz": 2.05}}}, "ground_state": {"method": "r²SCAN", "program": "dft", "energy_above_hull_meV_per_atom": 15, "magnetic_order": "none"}, "notes_on_the_results": {"notes": ["In 10²¹ V/m², Vzz comes out as −0.09 (asymmetry 0.00) at La. That isn't given as a value, since it changes much with the k-points.", "By Löwdin's projections, Al's p orbital along the axis of Vzz holds 0.99 electrons, and the two across it 1.12 each on average. These counts move charge from anions to cations, so they compare only between sites with like neighbours, and to about 0.03 electron. In our tests an imbalance of under 0.2 electron followed the gradient poorly.", "At Zn1, Zn2 and Zn3, a coarser mesh of k-points may change the gradient by up to a quarter, or by 0.04 × 10²¹ V/m² where it is small.", "Where the asymmetry is near 1, Vzz's sign and axis say little."]}, "run_times": {"this_property": ["r²SCAN single point with electric field gradients, 2 runs (19 atoms): 21 s (400 k-points) and 22 s (720 k-points) on 16 vCPUs (AMD EPYC).", "r²SCAN single point (19 atoms, 400 k-points): 25 s on 16 vCPUs (Intel Xeon).", "Together these used 18 vCPU-minutes."]}}